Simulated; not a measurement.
{"formula": "Ga4SbAs3", "space_group": "P-43m", "property": "Bader charges", "method": {"name": "r²SCAN+rVV10, with Bader's analysis of the density", "program": "our DFT code", "known_error": "In our tests on over 100 crystals, our DFT code's and VASP's mean charges of an element differed by 0.01 e in the median, and by about 0.3 e at most, in perchlorates, where our DFT code's match a calculation with all the electrons."}, "notes": ["A Bader charge is not an oxidation state: in a salt it's usually smaller, and in an alloy it also counts how the atoms share the space.", "Our own script averages the atoms' charges, and gives any maximum of the density on a bond between two like atoms of a non-metal or metalloid to those atoms.", "The values leave out spin–orbit coupling.", "The remaining notes are on the crystal's structure and ground state.", "The ground state's two gaps alone don't show whether spin–orbit coupling has inverted the bands.", "With spin–orbit coupling a gap in r²SCAN+rVV10 is usually too narrow, unless the bands are inverted, so it needn't be nearer the real one than the gap without."], "caution": "The crystal's structure or ground state is in some doubt; see the notes after the results.", "values": {"mean_charges_e": {"Ga": 0.66, "Sb": -0.41, "As": -0.74}, "mean_basin_volumes_Å3": {"Ga": 17.5, "Sb": 33.9, "As": 29.2}}, "structure": {"cell": {"a": 5.764}, "sites": [["Ga", "4e", 0.2584, 0.2584, 0.2584], ["Sb", "1a", 0, 0, 0], ["As", "3c", 0, 0.5, 0.5]], "relaxed_in": "r²SCAN+rVV10", "starting_structure": "an ordered model of a disordered alloy, made by putting other elements into a structure from the Materials Project or the Crystallography Open Database and relaxing it with the learned potential PET-OMat"}, "ground_state": {"method": "r²SCAN+rVV10", "program": "our DFT code", "energy_above_hull_meV_per_atom": 29, "magnetic_order": "none"}, "notes_on_the_results": {"notes": ["The remaining notes are on the crystal's structure and ground state.", "In r²SCAN+rVV10, a gap as narrow as this crystal's is often half the real one, or less."]}, "run_times": {"this_property": ["Our DFT code, r²SCAN+rVV10 single point with Bader charges (8 atoms, 256 k-points): 16 s on 4 vCPUs (AMD EPYC)."]}}